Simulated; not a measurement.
{"formula": "NbPd15Sn4", "space_group": "P4/mmm", "property": "electric field gradients and quadrupole couplings", "method": {"name": "r²SCAN", "program": "our DFT code", "known_error": "In our tests on 74 crystals, 83 quadrupole couplings of various elements lay typically 10% from the measured ones, and within 25% four times in five, though small ones can be far off."}, "notes": ["The gradients are for atoms at rest. Vzz is the tensor's principal value of largest size. A coupling is the size of eQVzz/h, for the isotope's tabulated quadrupole moment Q (Stone, IAEA, INDC(NDS)-0833, 2021). A site's number counts its element's sites in the structure's order.", "Spin–orbit coupling is left out, which can move the gradients at and beside Sn. In our tests it moved some heavy elements' by next to nothing, and Bi's in Bi₂Se₃ by over half."], "caution": "Some of these results are doubtful; see the notes after them.", "structure": {"cell": {"a": 3.986, "c": 19.978}, "sites": [["Nb", "1a", 0, 0, 0], ["Pd", "1c", 0.5, 0.5, 0], ["Pd", "2e", 0, 0.5, 0.5], ["Pd", "2h", 0.5, 0.5, 0.1961], ["Pd", "2h", 0.5, 0.5, 0.3987], ["Pd", "4i", 0, 0.5, 0.0947], ["Pd", "4i", 0, 0.5, 0.2985], ["Sn", "2g", 0, 0, 0.2013], ["Sn", "2g", 0, 0, 0.4004]], "relaxed_in": "r²SCAN", "starting_structure": "a calculated one from the Alexandria database"}, "values": {"sites": {"Nb": {"Vzz_1e21_V_per_m2": 1.52, "asymmetry": 0.0, "Vzz_axis": "along c", "isotope": "93Nb", "quadrupole_coupling_size_MHz": 11.7, "highest_NQR_line_MHz": 1.96}, "Pd1": {"Vzz_1e21_V_per_m2": -8.84, "asymmetry": 0.0, "isotope": "105Pd", "quadrupole_coupling_size_MHz": 141, "highest_NQR_line_MHz": 42.3}, "Pd2": {"Vzz_1e21_V_per_m2": -7.91, "asymmetry": 0.11, "isotope": "105Pd", "quadrupole_coupling_size_MHz": 126, "highest_NQR_line_MHz": 37.8}, "Pd3": {"Vzz_1e21_V_per_m2": -8.44, "asymmetry": 0.0, "isotope": "105Pd", "quadrupole_coupling_size_MHz": 135, "highest_NQR_line_MHz": 40.4}, "Pd4": {"Vzz_1e21_V_per_m2": -7.91, "asymmetry": 0.0, "isotope": "105Pd", "quadrupole_coupling_size_MHz": 126, "highest_NQR_line_MHz": 37.9}, "Pd5": {"Vzz_1e21_V_per_m2": -9.36, "asymmetry": 0.35, "isotope": "105Pd", "quadrupole_coupling_size_MHz": 149, "highest_NQR_line_MHz": 43.8}, "Pd6": {"Vzz_1e21_V_per_m2": -8.3, "asymmetry": 0.07, "isotope": "105Pd", "quadrupole_coupling_size_MHz": 132, "highest_NQR_line_MHz": 39.7}, "Sn1": {"Vzz_1e21_V_per_m2": 0.97, "asymmetry": 0.0}, "Sn2": {"Vzz_1e21_V_per_m2": null}}}, "ground_state": {"method": "r²SCAN", "program": "our DFT code", "energy_above_hull_meV_per_atom": 0, "magnetic_order": "none"}, "notes_on_the_results": {"notes": ["In 10²¹ V/m², Vzz comes out as −0.01 (asymmetry 0.00) at Sn2. That isn't given as a value, since it changes much with the k-points.", "By Löwdin's projections, Nb's d orbitals hold 3.98 electrons, and dxy + dx²−y² − (dxz + dyz)/2 − dz² is +0.10, with z along the axis of Vzz. These counts move charge from anions to cations, so they compare only between sites with like neighbours, and to about 0.03 electron. A positive imbalance makes Vzz more positive, but uneven p orbitals, which aren't counted, often outweigh it.", "The gradient at Pd1, Pd2, Pd3, Pd4, Pd5 and Pd6 is what is left of large parts that cancel. In our repeats of gradients over 0.3 × 10²¹ V/m² that passed our other checks, our DFT code's and VASP's sizes differed by over a quarter at 3 of 36 sites of Pd and 12 of 55 of Pt.", "At Pd1, Pd2, Pd3, Pd4, Pd5, Pd6 and Sn1, a coarser mesh of k-points may change the gradient by up to a quarter, or by 0.04 × 10²¹ V/m² where it is small."]}, "run_times": {"this_property": ["Our DFT code, r²SCAN single point with electric field gradients, 2 runs (20 atoms): 14 s (324 k-points) and 25 s (576 k-points) on 16 vCPUs (Intel Xeon).", "Our DFT code, r²SCAN single point (20 atoms, 676 k-points): 63 s on 16 vCPUs (Intel Xeon).", "Together these used 27 vCPU-minutes."]}}